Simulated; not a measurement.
{"formula": "Na3MoO3F3", "space_group": "R3", "property": "band gap", "method": {"name": "HSE06, without phonons or spin–orbit coupling, but for the values that name the coupling", "program": "dft"}, "notes": ["HSE06's band edges were sought on its k-mesh, at points where the ground state's bands lie at or near their edges, and where its own levels pointed to a narrower gap. So a place that symmetry doesn't fix is usually taken from those bands, and is only rough.", "Coordinates of k are in the reciprocal axes of the conventional cell."], "structure": {"cell": {"a": 5.591, "c": 14.544}, "sites": [["Na", "3a", 0, 0, 0], ["Na", "3a", 0, 0, 0.2187], ["Na", "3a", 0, 0, 0.502], ["Mo", "3a", 0, 0, 0.7279], ["O", "9b", 0.029, 0.4064, 0.4448], ["F", "9b", 0.0796, 0.6916, 0.291]], "relaxed_in": "r²SCAN", "starting_structure": "a measured one from the Crystallography Open Database"}, "values": {"band_gap_eV": 5.59, "gap_type": "indirect", "valence_top_at": "near k = (0.31, 0.34, 0.6)", "conduction_bottom_at": "zone-boundary point k = (0, 0, 1.5)", "least_direct_gap_eV": 5.75, "least_direct_gap_at": "near k = (0, 0, 1.25)", "band_gap_with_spin_orbit_eV": 5.58}, "ground_state": {"method": "r²SCAN", "program": "dft", "energy_above_hull_meV_per_atom": 0, "band_gap_eV": 4.43, "magnetic_order": "none"}, "notes_on_the_results": {"notes": ["The gap with spin–orbit coupling is HSE06's, less the 0.01 eV that the coupling takes from the gap in r²SCAN on this structure."], "on_the_method": {"known_error": "In our tests on 35 oxides of early transition metals to which it gave over 4 eV, HSE06's gap was always wider than the measured one, mostly an edge of absorption, by 1.0 eV on average."}}, "run_times": {"this_property": ["HSE06 single point with band energies (10 atoms, 50 k-points, bands at 4 k-points): 11 s on 16 vCPUs (AMD EPYC).", "r²SCAN+SOC single point with band energies (10 atoms, 4×4×4 k-mesh, with a search for the band edges over many further k-points): 15 s on 16 vCPUs (AMD EPYC).", "Together these used 6.9 vCPU-minutes.", "Of these, the runs added for a study of the band edges with spin–orbit coupling (methods run: r²SCAN+SOC) used 4.0 vCPU-minutes.", "A calculation may also rest on runs that weren't added for it."]}}